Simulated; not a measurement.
{"formula": "SrAg4In4", "space_group": "I4/m", "property": "optical response and colour of a metal", "method": {"name": "r²SCAN", "program": "dft", "known_error": "In our tests on 21 metals, its reflectance near 633 nm missed the measured one by 4 percentage points in the median, but by 19 to 28 in copper, TiN and AuAl₂, and in an earlier test by 38 in VN."}, "notes": ["The spectrum is that of independent particles, without local fields or spin–orbit coupling. The free electrons' damping isn't calculated, but taken as 0.1 eV. The transitions between bands are smeared by 0.1 eV, and their lifetimes, which would smooth peaks and dips, are left out.", "A reflectance is a flat surface's at normal incidence, and the colour is that of its mirror reflection in daylight. They and ε are means over polarisations. The film is free-standing and has that mean ε, and the sunlight is AM1.5G. The sphere is far smaller than the wavelength, and a value for a range is a mean over photon energy.", "r²SCAN puts the filled d bands of Ag too high, so any transitions from them begin too low, in a true metal by some tenths of an eV.", "The lowest plasmon is taken as the first energy at which ε₁ rises through zero with an ε₂ under 2, or under 5 if that zero is sharp. The strongest peak of energy loss can lie far higher. Over 8 eV ε₁ often grazes zero, so the plasmon can be many eV wide, and another zero could have counted. Its energy hasn't been tested against measurement."], "values": {"unscreened_plasma_energy_of_free_electrons_eV": 4.8, "least_unscreened_plasma_energy_over_polarisations_eV": 4.22, "polarisation_of_plasmon_and_onset": "along c", "lowest_plasmon_eV": 10.65, "interband_onset_eV": null, "reflectance_percent": {"450 nm": 75, "550 nm": 74, "633 nm": 71, "650 nm": 71}, "permittivity_at_633_nm": {"ε1": -15, "ε2": 28}, "interband_ε2": {"0.5 eV": 67, "0.75 eV": 50, "1 eV": 47, "1.25 eV": 41, "1.5 eV": 36, "2 eV": 27, "3 eV": 8.2, "5 eV": 2.9}, "plasmonic_quality_−ε1/ε2_at_633_nm": 0.54, "colour_CIELAB": {"L*": 89, "a*": -2, "b*": -1, "C*": 2}, "sunlight_absorbed_by_an_opaque_piece_percent": 28, "daylight_through_a_10_nm_film_percent": 16, "width_of_hyperbolic_range_eV": 0.0, "absorption_of_a_small_sphere_in_water_um2_per_um3": {"400 to 700 nm": 11, "700 to 1350 nm": 3.1}, "mean_interband_ε2_from_800_to_2500_nm": 46}, "structure": {"cell": {"a": 9.331, "c": 4.952}, "sites": [["Sr", "2a", 0, 0, 0], ["Ag", "8h", 0.2973, 0.3956, 0], ["In", "8h", 0.1037, 0.6311, 0]], "relaxed_in": "r²SCAN", "starting_structure": "a calculated one from the Alexandria database"}, "ground_state": {"method": "r²SCAN", "program": "dft", "energy_above_hull_meV_per_atom": 123, "magnetic_order": "none"}, "notes_on_the_results": {"notes": ["The free electrons' plasma energy is 4.80 eV (4.2 across c and 5.8 along c). The plasmon is given for light polarised along c, where the crystal conducts best. With the transitions between bands, the lowest plasmon lies at 10.65 eV, where that polarisation's ε₁ rises through zero and ε₂, with the free electrons' part, is 0.68.", "For light polarised along c, the ε₂ of the transitions between bands is already over 1 at 0.3 eV, the lowest energy that is looked at, so no onset is given. A clear window, in which it stays under 1 just above the plasmon, is looked for only where the plasmon lies under 5 eV.", "At 633 nm, depending on the polarisation, it reflects 68% across c and 77% along c, a contrast of 9 points.", "The absorption of a small sphere of it in water has no strong, clear peak between 0.5 and 5 eV, but rises to 166 μm² per μm³ by 5 eV. The sphere's plasmon needs ε₁ near −3.5 and a small ε₂.", "From 0.81 eV to 1.55 eV, ε₁ is negative for one polarisation and positive for another. But to count as hyperbolic it has to be larger in size than ε₂ in both, and no such range is 0.05 eV wide. Within that stretch it comes nearest at 1.16 eV, where ε is 5.7 + 42i across c and −42 + 46i along c."]}, "run_times": {"this_property": ["r²SCAN single point with independent-particle optics (9 atoms, 320 k-points, 80-point k-mesh for the optics, 136 bands, k·p interpolation between the k-points): 59 s on 4 vCPUs (Intel Xeon)."]}}